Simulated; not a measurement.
{"formula": "NdP5", "space_group": "P2_1/m", "property": "refractive index and optical absorption", "method": {"name": "r²SCAN by independent particles, moved to HSE06's gap, without excitons, local fields, phonons or spin–orbit coupling", "program": "our DFT code"}, "notes": ["The 4f electrons of Nd are held in the core, so every transition from or to them is missing, and the real crystal can absorb light below these onsets.", "The onsets share the error of HSE06's gap. In our tests on six semiconductors with 4f electrons in the core, HSE06's gap was narrower than the measured one, mostly an edge of absorption, by 0.35 eV on average and by up to 0.6.", "Coordinates of k are in the reciprocal axes of the conventional cell.", "The remaining notes are on the crystal's structure and ground state.", "Nd is calculated as trivalent, with its 4f electrons held in the core, so their moment and levels are left out. Its PAW file is pslibrary's, regenerated with an added f projector that was set by agreement with VASP."], "caution": "Some of these results are doubtful; see the notes after them.", "values": {"refractive_index_at_long_wavelengths": 3.25, "electronic_permittivity": 10.6, "refractive_index_at_589_nm": 3.69, "refractive_index_at_589_nm_by_polarisation": {"along c": 3.45, "along b": 3.79, "perpendicular to the bc plane": 3.81}, "birefringence_at_long_wavelengths": 0.16, "birefringence_at_589_nm": 0.355, "abbe_number": null, "onset_of_direct_absorption_at_1_per_μm_eV": 1.45, "onset_above_band_gap_eV": 0.9, "onset_of_direct_absorption_at_10_per_μm_eV": 2.22, "direct_absorption_at_589_nm_per_μm": 8.1, "efficiency_of_an_ideal_solar_cell_0.5_μm_thick_by_direct_absorption_percent": 7.2}, "structure": {"cell": {"a": 5.06, "b": 9.58, "c": 5.471, "beta": 102.19}, "sites": [["Nd", "2e", 0.0084, 0.25, 0.3491], ["P", "2e", 0.2924, 0.25, 0.9011], ["P", "4f", 0.2946, 0.5303, 0.4014], ["P", "4f", 0.3858, 0.5901, 0.0481]], "relaxed_in": "r²SCAN", "starting_structure": "a calculated one from the Materials Project"}, "ground_state": {"method": "r²SCAN", "program": "our DFT code", "energy_above_hull_meV_per_atom": 0, "magnetic_order_without_4f_moments": "none"}, "notes_on_the_results": {"notes": ["Every transition is moved up by 0.40 eV, which makes the least direct gap 1.43 eV, as in HSE06. The band gap in HSE06 is 0.55 eV, and without phonons nothing is absorbed between the two.", "The transition across r²SCAN's least direct gap, at the zone-boundary point k = (0, 0, 0.5), is weak: its Kane energy 2|p|²/m is 0.40 eV, as a mean over polarisations. The first transition at that point whose mean Kane energy is 1 eV or more lies 1.12 eV higher.", "Some polarisation reaches 1 per μm at 1.43 eV, and at 1.71 eV all of them do, a spread of 0.29 eV. The first polarisation lies at 16° from c and the last at 35° from a, 84° apart.", "Up to 8 eV, the mean ε₂, smoothed, has a peak of 14 at 5.6 eV.", "Light of 589 nm lies above the direct gap, so the index there is the real part of a complex one, which we haven't tested and which can change fast with the wavelength. The mean index rises by 0.1528 from 656 to 486 nm, for an Abbe number of 17.6, which doesn't count, since the crystal absorbs at or near those wavelengths.", "Sunlight (AM1.5G) offers 65.0 mA/cm² above the band gap of 0.55 eV, of which a film 500 nm thick on a mirror, with no reflection at its front, absorbs 29.8 by direct transitions. With only the radiative loss of a perfect absorber with that gap, a film's efficiency would be 7.2%. With so indirect a gap a real film also absorbs with a phonon's help, as silicon does, and could be far more efficient.", "The remaining notes are on the crystal's structure and ground state.", "In r²SCAN, a gap as narrow as this crystal's is often half the real one, or less."], "on_the_method": {"known_error": "We have no test with 4f electrons held in the core, and in our tests on 54 other crystals with direct gaps over 1.2 eV, it missed the refractive index measured below the gap by 3% on average."}}, "run_times": {"this_property": ["Our DFT code, HSE06 single point (12 atoms, 64 k-points): 2.5 min on 16 vCPUs (AMD EPYC).", "Our DFT code, r²SCAN single point with independent-particle optics, 2 runs (12 atoms, 126 k-points): 49 s (1 k-point for the optics, 28 empty bands) and 6.2 min (60 empty bands) on 4 vCPUs.", "Together these used 67 vCPU-minutes."]}}